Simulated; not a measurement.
{"formula": "ScPdGe", "space_group": "Pnma", "property": "orbital make-up of the electronic states", "method": {"name": "r²SCAN, with Löwdin's projections of the states", "program": "our DFT code", "known_error": "In our tests on 61 crystals, our DFT code and VASP agreed within 0.05 eV on a centre and 1 point on a share nine times in ten, but another choice of orbitals often changes a share by 10 to 60% of itself, and typically moves a centre by 0.1 eV, or by 0.3 for an early metal's d and 0.7 for a metal's p."}, "notes": ["Our DFT code projects the states on free atoms' orbitals, made orthogonal by Löwdin's method, and our own script averages over energy, so counts and shares are approximate.", "A shell's centre is the mean energy of the middle 80% of its filled states, over all its element's atoms, and its marks are the means around their 10% and 90% points. Its count includes its share of the bonds, so a formally empty shell has one too.", "Energies are from the Fermi level, and states are counted down to −12 eV, or −17 for Sc 3d, Ge 4s and Ge 4p. A shell may have gaps between its marks, so its centre is a mean and needn't be a level. Weight in a distant band can pull a mark far out, and the centre too.", "Densities of states are of both spins, and are converged to about 5%, except beside narrow peaks and in dips. Those at the Fermi level are averaged over about 0.1 eV, so beside a steep edge they take in its tail.", "The rest of the states lies in shells that aren't named, such as most elements' outer s, or in no orbital, as between the atoms. Most metals' empty p shells aren't projected on, so their neighbours' counts and shares take in part of that weight.", "The d shell of Sc is wide enough to take in part of the neighbours' states, so its weight in the filled states and at the Fermi level can be too high."], "values": {"filled_shells": {"Sc 3d": {"electrons_per_atom": 1.8, "centre_eV": -2.04, "lower_mark_eV": -6.2, "upper_mark_eV": -0.3}, "Pd 4d": {"electrons_per_atom": 9.2, "centre_eV": -3.69, "lower_mark_eV": -5.0, "upper_mark_eV": -2.0}, "Ge 4s": {"electrons_per_atom": 1.4, "centre_eV": -9.08, "lower_mark_eV": -10.1, "upper_mark_eV": -4.1}, "Ge 4p": {"electrons_per_atom": 3.2, "centre_eV": -3.02, "lower_mark_eV": -5.3, "upper_mark_eV": -0.5}}, "states_at_the_fermi_level_per_eV_per_atom": 0.55, "mean_states_per_eV_per_atom_in_ranges_from_the_fermi_level": {"−1.5 to 0 eV": 0.58, "−0.3 to 0 eV": 0.6, "0 to 0.3 eV": 0.49, "0 to 1.5 eV": 0.49}, "shares_at_the_fermi_level_percent": {"Sc 3d": 44, "Ge 4p": 30, "Pd 4d": 20, "Ge 4s": 1, "the rest": 5}, "states_at_the_fermi_level_per_eV_per_atom_of_its_element": {"Sc 3d": 0.72, "Pd 4d": 0.33, "Ge 4s": 0.019, "Ge 4p": 0.49}}, "structure": {"cell": {"a": 6.61, "b": 4.102, "c": 7.626}, "sites": [["Sc", "4c", 0.015, 0.25, 0.1948], ["Pd", "4c", 0.168, 0.25, 0.5721], ["Ge", "4c", 0.2732, 0.25, 0.8905]], "relaxed_in": "r²SCAN", "starting_structure": "a calculated one from the Alexandria database"}, "ground_state": {"method": "r²SCAN", "program": "our DFT code", "energy_above_hull_meV_per_atom": 15, "magnetic_order": "none"}, "notes_on_the_results": {"notes": ["Within 1.5 eV of the Fermi level the density of states, per eV and atom and averaged over about 0.1 eV, is highest (0.70) at +1.05 eV. Within 1.5 eV of the Fermi level it is lowest (0.36) at +0.80 eV.", "The remaining notes are on the crystal's structure and ground state.", "The crystal lies 15 meV per atom above another structure of this formula, one from the Materials Project in space group P-62m."]}, "run_times": {"this_property": ["Our DFT code, r²SCAN single point with density of states (12 atoms, 270 k-points, 1,440-point k-mesh for the density of states): 31 s on 16 vCPUs (AMD EPYC)."]}}